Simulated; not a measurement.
{"formula": "Rb3PbPu3S8", "space_group": "R-3m", "property": "plasma frequency and Fermi velocity", "method": {"name": "r²SCAN+rVV10", "program": "The DFT code and BoltzTraP2 26.3.1", "known_error": "In our tests on 28 metals, its plasma frequencies missed the measured ones by 13% in the median and were mostly too high, most of all in the magnets Fe and FeSn, at 1.7 and 2.6 times the measured."}, "notes": ["BoltzTraP2 interpolated the bands from 1025 irreducible k-points. The sums over the Fermi surface are at 300 K, without spin–orbit coupling, averaged over magnetic domains. The plasma frequency is Drude's, unscreened. All electrons are taken to have one mean free path λ, which isn't calculated. Correlations that make electrons heavier are left out.", "In reality an actinide's 5f bands are much changed by spin–orbit coupling and by correlation, which are left out, so these figures are only a rough guide wherever those bands reach the Fermi level.", "These are the figures of the magnetic order that is given, and can change much with that order.", "The remaining notes are on the crystal's structure and ground state.", "A partly filled 5f shell has several states in r²SCAN, and a calculation can end in one that is up to 0.1 eV per atom above the lowest, with another gap and another ranking of the magnetic orders.", "r²SCAN puts the filled 5f levels of plutonium too high and the empty ones too low, which can close a gap, and then makes its magnetic order unreliable.", "r²SCAN+rVV10 can give a metal moments that are too large, or that the real one lacks, and can choose the wrong order."], "caution": "Some of these results are doubtful; see the notes after them.", "values": {"plasma_frequency_eV": 0.24, "rms_fermi_velocity_1e5_m_per_s": 0.34, "resistivity_times_mean_free_path_1e-16_ohm_m2": 369, "lowest_plasma_frequency_eV": 0.03, "highest_plasma_frequency_eV": 0.29, "resistivity_times_mean_free_path_along_best_axis_1e-16_ohm_m2": 248, "resistivity_times_mean_free_path_along_worst_axis_1e-16_ohm_m2": null, "spin_polarisation_of_current_percent": 100}, "structure": {"cell": {"a": 8.222, "c": 22.626}, "sites": [["Rb", "9d", 0.5, 0, 0.5], ["Pb", "3a", 0, 0, 0], ["Pu", "9e", 0.5, 0, 0], ["S", "6c", 0, 0, 0.2692], ["S", "18h", 0.1549, 0.8451, 0.6021]], "relaxed_in": "r²SCAN+rVV10", "starting_structure": "a calculated one from the Alexandria database"}, "ground_state": {"method": "r²SCAN+rVV10", "program": "dft", "energy_above_hull_meV_per_atom": 19, "magnetic_order": "ferromagnetic", "kind_of_order_is_decided_in_this_method": false}, "notes_on_the_results": {"notes": ["The plasma frequency is 0.29 eV in the ab plane and 0.03 along c, with a root mean square of 0.24.", "The resistivity times λ is 248 × 10⁻¹⁶ Ω m² in the ab plane and 11000 along c, with a harmonic mean of 369. A product of over 999 isn't given as a value, since it is only rough, and the k-mesh's noise can make it far too low.", "The mean plasma frequency is 0.24 eV for the majority spin and 0.00 eV for the minority spin, which add in squares. In these sums the two spins have 0.55 and 0.00 states per eV and atom. With one relaxation time, the current's spin polarisation is 100%, in favour of the majority spin.", "A plasma frequency under 0.2 eV may be mostly the k-mesh's noise.", "The remaining notes are on the crystal's structure and ground state.", "The ground state's moments on plutonium are the spins alone, without the orbital moments that spin–orbit coupling brings. The real moments on plutonium, and their order, may be quite different, or they may vanish.", "The magnetic order is undecided, since an order that lay near or below parallel spins in rougher runs has no final run on this structure.", "A distortion to a lower symmetry strains the crystal by up to 0.8% and shifts atoms by up to 0.01 Å, which is averaged out in the structure that is given.", "Spin–orbit coupling takes the ground state's density of states at the Fermi level from 0.56 to 0.85 per eV per atom. So large a change may come from a sharp peak, and is then unreliable."]}, "run_times": {"this_property": ["r²SCAN+rVV10 single point with band energies, 9 runs (15 atoms, 192 k-points, spin-polarised): from 3.9 min (bands at 55 k-points) to 7.3 min (bands at 320 k-points) on 16 vCPUs (Intel Xeon), summing to 48 min.", "BoltzTraP2, band interpolation and Boltzmann transport, 4 runs (15 atoms, 7 bands): from 3 s (55 irreducible k-points) to 6 s (1,025 irreducible k-points) on 4 vCPUs, summing to 16 s.", "Together these used 13 vCPU-hours."]}}